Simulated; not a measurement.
{"formula": "BiCo(PO4)2", "space_group": "P-3m1", "property": "orbital make-up of the electronic states", "method": {"name": "r²SCAN+U (U = 2.3 eV on Co), with Löwdin's projections of the states", "program": "our DFT code", "known_error": "In our tests on eleven compounds of Cr to Ni, VASP's U, which acts on other orbitals than our DFT code's, gave the d states 1 to 9 points more of the valence edge, in one made the lowest empty state another band's, and moved the d states' centre up by up to 0.4 eV and the anion's p down by up to 0.6 in the five where those were compared, while another choice of orbitals often changes a share by 10 to 60% of itself."}, "notes": ["Our DFT code projects the states on free atoms' orbitals, made orthogonal by Löwdin's method, and our own script averages over energy, so counts and shares are approximate.", "A shell's centre is the mean energy of the middle 80% of its filled states, over all its element's atoms, and its marks are the means around their 10% and 90% points. Its count includes its share of the bonds, so a formally empty shell has one too.", "What a shell has below the lowest energy that is counted, as in the 2s bands of N, O and F, is left out, so its count can be short.", "Energies are from the valence-band top, and states are counted down to −12 eV, or −17 for Bi 6s. A shell may have gaps between its marks, so its centre is a mean and needn't be a level. Weight in a distant band can pull a mark far out, and the centre too.", "The U lowers the filled states of the shell that it acts on and raises the empty ones, so these figures depend on its size.", "The shares of the highest filled and the lowest empty state are means over any states that are degenerate with them. Those within 0.3 eV can differ, since a flatter band nearby can outweigh that state.", "The rest of the states lies in shells that aren't named, such as most elements' outer s, or in no orbital, as between the atoms. Most metals' empty p shells aren't projected on, so their neighbours' counts and shares take in part of that weight.", "These states are calculated without spin–orbit coupling, which would split Bi 6p.", "The remaining notes are on the crystal's structure and ground state.", "In our tests on oxides, the gap in r²SCAN with a U missed measured ones by 0.5 eV on average, and was about as often too wide as too narrow.", "r²SCAN+U can choose the wrong magnetic order, or give one to a crystal that really has none."], "caution": "The crystal's structure or ground state is in some doubt; see the notes after the results.", "values": {"filled_shells": {"Bi 6s": {"electrons_per_atom": 1.9, "centre_eV": -8.43, "lower_mark_eV": -10.2, "upper_mark_eV": -1.5}, "Bi 6p": {"electrons_per_atom": 1.1, "centre_eV": -3.83, "lower_mark_eV": -6.9, "upper_mark_eV": -1.9}, "Co 3d": {"electrons_per_atom": 6.7, "centre_eV": -4.96, "lower_mark_eV": -7.8, "upper_mark_eV": -1.4}, "P 3p": {"electrons_per_atom": 1.0, "centre_eV": -5.01, "lower_mark_eV": -7.2, "upper_mark_eV": -2.4}, "O 2p": {"electrons_per_atom": 5.0, "centre_eV": -2.83, "lower_mark_eV": -6.9, "upper_mark_eV": -0.5}}, "shares_within_0.3_eV_of_the_valence_band_top_percent": {"O 2p": 93, "Co 3d": 5, "Bi 6s": 1, "the rest": 1}, "shares_within_0.3_eV_of_the_conduction_band_bottom_percent": {"Co 3d": 77, "O 2p": 20, "Bi 6p": 1, "the rest": 1}, "shares_of_the_highest_filled_state_percent": {"O 2p": 95, "Co 3d": 4, "the rest": 1}, "shares_of_the_lowest_empty_state_percent": {"Co 3d": 82, "O 2p": 13, "Bi 6p": 2, "P 3p": 1, "the rest": 2}}, "structure": {"cell": {"a": 5.119, "c": 6.54}, "sites": [["Bi", "1a", 0, 0, 0], ["Co", "1b", 0, 0, 0.5], ["P", "2d", "1/3", "2/3", 0.23], ["O", "2d", "1/3", "2/3", 0.9971], ["O", "6i", 0.1687, 0.8313, 0.3046]], "relaxed_in": "r²SCAN+U (U = 2.3 eV on Co)", "starting_structure": "a calculated one from the Alexandria database"}, "ground_state": {"method": "r²SCAN+U", "program": "our DFT code", "energy_above_hull_meV_per_atom": 103, "magnetic_order": "antiferromagnetic", "kind_of_order_is_decided_in_this_method": false}, "notes_on_the_results": {"notes": ["The remaining notes are on the crystal's structure and ground state.", "The electrons with a U may settle in several states, and this is the lowest that a search found in this cell."]}, "run_times": {"this_property": ["Our DFT code, r²SCAN+U single point with density of states (24 atoms, 60 k-points, 693-point k-mesh for the density of states, spin-polarised): 53 s on 16 vCPUs (AMD EPYC)."]}}